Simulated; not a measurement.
{"reaction": "ZrI4 + HF → ZrFI3 + HI", "what": "Exchange of I in zirconium tetraiodide with HF, in the gas", "about": "Each species is calculated as one uncharged molecule in vacuum, in its lowest form found, whatever its form in a real solid, liquid or vapour. Molecules are chosen to fill series, and some have never been made.", "series": ["Exchange of I in MI4 with HF, in the gas", "Exchange of X in ZrX4 with HF, in the gas", "Exchange of I in ZrI4 with a co-reactant, in the gas"], "method": {"program": "The DFT code, in Gaussian basis sets, with all electrons and scalar relativity (X2C).", "structures": "Shapes, conformers and spins were searched with the learned potential OrbMol-v2. The lowest few of each spin were then relaxed in PBE0-D3(BJ), which also gave the harmonic vibrations. That used x2c-TZVPPall on C and H, and the energies' basis on other atoms.", "energies": "Single points on those structures, each with a search for lower electronic states, in x2c-TZVPPall (quadruple zeta from K on) with added diffuse functions, and with no counterpoise correction. Open shells are unrestricted, and so is a singlet where that lowers it. Each species has the spin that is lowest in ωB97M-V, which is the main method. ωB97M(2) is a double hybrid.", "CCSD(T)": "On restricted Hartree–Fock orbitals, in x2c-TZVPPall, plus MP2's change on going to x2c-QZVPPall with added diffuse functions. Hf to Hg instead have cc-pwCVTZ-PP and cc-pwCVQZ-PP, with core potentials. The valence is correlated, with any shells just under it, and the rest is frozen. It isn't extrapolated to a complete basis.", "thermal_terms": "An ideal gas at 1 bar, of rigid rotors with PBE0-D3(BJ)'s unscaled harmonic vibrations. The entropy of modes under about 100 cm⁻¹ is damped by Grimme's formula. Only one conformer counts, so entropies and free energies of floppy molecules are rough. All the methods share these terms, and the spin–orbit shift.", "charges_and_bond_orders": "Intrinsic charges and spin populations come from the DFT code's own form of intrinsic atomic orbitals, and bond orders are Wiberg–Mayer indices in similar orbitals.", "spin_orbit_coupling": "Its shift is that of self-consistent two-component PBE0, in a triple-zeta basis with spin–orbit core potentials on heavy atoms. A light degenerate radical has its first-order lowering instead, and a free F, Cl or Br atom has its hydride's shift plus that lowering (an atom's from the DFT code's built-in PBE atom)."}, "check_against_measurements": "This reaction counts as unchecked, as the check had too few cases like it. On 30 measured exchange enthalpies (nearly all the mean, per ligand, of replacing all of a centre's halides, methyls or hydrides with HF or water), ωB97M-V is off by a mean of 5 kJ/mol (11%), and passes the marks that were set beforehand.", "check_of_the_search": "Of 139 random reactions that were searched again, with 2.5 times the effort and other random starts, 0 of 263 species and 2 of 32 saddles came out over 4 kJ/mol lower. The largest fall in a barrier was 41 kJ/mol (13%). The reaction enthalpies moved by a mean of 0.1 kJ/mol (0.04%). That leaves out 1 whose repeat hadn't ended.", "products_less_reactants": {"enthalpy_at_298_K_kJ_per_mol": {"ωB97M-V": -38.8, "PBE0-D3(BJ)": -22.4, "r²SCAN-D4": -34.8, "ωB97M(2)": -23.5, "CCSD(T)": -18.3}, "agreement": "The 5 values agree on its sign. They span 21 kJ/mol, or 53% of ωB97M-V's.", "its_parts_kJ_per_mol": {"ωB97M-V electronic energy": -30.4, "spin–orbit shift": 0.6, "PBE0-D3(BJ) zero-point energy": -7.1, "heating to 298 K": -1.9}, "PBE0-D3(BJ)_entropy_at_298_K_J_per_mol_K": 24, "ωB97M-V_Gibbs_energy_at_1_bar_kJ_per_mol": {"298 K": -46, "500 K": -52, "700 K": -59}, "D3(BJ)_dispersion's_part_of_PBE0's_value_kJ_per_mol": 8.8}, "barrier": {"path": "One step, in the reactant's spin, in which one molecule of the co-reactant binds to the centre, and passes a hydrogen to the leaving ligand's donor atom. No other mechanism was searched, and one may be faster. Any complex of the two reactants isn't calculated here. Where a Lewis acid meets a base such as NH3 or H2O, the barrier from their complex can be higher by 100 kJ/mol or more.", "search": "It's the lowest found in 16 tries with the learned potential OrbMol-v2, refined in PBE0-D3(BJ). It was followed downhill to both sides in PBE0-D3(BJ) too.", "check_against_measurements": "This kind of step is unchecked, as the check had no such case. A check on 9 measured activation energies (of β-hydride elimination from alkyls of B, Al and Ga, and of the decay of SiH4, Si2H6 and GeH4) missed its marks, as only 5 gave a saddle in PBE0. With ωB97M-V added for such saddles, 9 of the same cases give one, and ωB97M-V is off by a mean of 10 kJ/mol (6.3%), and most on Si2H6, whose saddle lies under its products. Its changes between like molecules are 83% off, and too few are clear for a verdict.", "from_the_separate_reactants_to_the_saddle_without_tunnelling": {"enthalpy_at_298_K_kJ_per_mol": {"ωB97M-V": 4.8, "PBE0-D3(BJ)": 5.4, "r²SCAN-D4": -5.5, "ωB97M(2)": 15.0, "CCSD(T)": 17.7}, "agreement": "The 5 values disagree on its sign. They span 23 kJ/mol, or 487% of ωB97M-V's.", "its_parts_kJ_per_mol": {"ωB97M-V electronic energy": 16.9, "spin–orbit shift": 0.4, "PBE0-D3(BJ) zero-point energy": -8.0, "heating to 298 K": -4.5}, "PBE0-D3(BJ)_entropy_at_298_K_J_per_mol_K": -125, "ωB97M-V_Gibbs_energy_at_1_bar_kJ_per_mol": {"298 K": 42, "500 K": 68, "700 K": 94}, "D3(BJ)_dispersion's_part_of_PBE0's_value_kJ_per_mol": -6.5}, "saddle_in_PBE0-D3(BJ)": {"imaginary_wavenumber_cm⁻¹": 635, "breaking": [{"bond": "F–H", "length_Å": 1.258, "order": 0.27}, {"bond": "Zr–I", "length_Å": 3.102, "order": 0.39}], "forming": [{"bond": "I–H", "length_Å": 1.804, "order": 0.63}, {"bond": "Zr–F", "length_Å": 2.059, "order": 0.48}], "moving_hydrogen's_intrinsic_charge_e": 0.24, "centre's_intrinsic_charge_e": 1.04, "atoms_Å": "Zr 0.000 0.000 0.000; I 1.466 -2.234 0.203; I -0.817 -0.134 -2.561; I 1.359 1.227 2.504; I -2.319 -0.304 1.310; F 0.844 1.848 -0.335; H 1.242 1.946 0.854"}}, "rates": {"method": "Transition-state theory for this one path, with no tunnelling or recrossing, for a free precursor molecule in 100 Pa of the co-reactant. It's capped where the step or its reverse would outrun the collisions of hard spheres 5 Å across. Where the two bind by over about 90 kJ/mol, most of the precursor can be held as their complex, and reacts more slowly than this. It's the forward rate alone, in the high-pressure limit, so a small molecule at a reactor's pressure can be far slower, and a surface far faster. The rates aren't checked against measurements, and an error of 10 kJ/mol changes one 8-fold at 300 °C. The methods share their entropies, whose error can be tenfold too, and isn't in the spread.", "200 °C": {"log10_of_the_rate_per_s": {"ωB97M-V": 2.9, "PBE0-D3(BJ)": 2.8, "r²SCAN-D4": 4.0, "ωB97M(2)": 1.7, "CCSD(T)": 1.4}, "spread_across_methods_in_powers_of_ten": 2.6, "in_ωB97M-V": {"set_by": "the saddle", "ΔH_kJ_per_mol": 5, "log10_of_the_prefactor_of_exp(−ΔH/RT)_per_s": 3.4}}, "300 °C": {"log10_of_the_rate_per_s": {"ωB97M-V": 3.0, "PBE0-D3(BJ)": 3.0, "r²SCAN-D4": 3.9, "ωB97M(2)": 2.1, "CCSD(T)": 1.8}, "spread_across_methods_in_powers_of_ten": 2.1, "in_ωB97M-V": {"set_by": "the saddle", "ΔH_kJ_per_mol": 5, "log10_of_the_prefactor_of_exp(−ΔH/RT)_per_s": 3.5}}, "400 °C": {"log10_of_the_rate_per_s": {"ωB97M-V": 3.1, "PBE0-D3(BJ)": 3.1, "r²SCAN-D4": 3.9, "ωB97M(2)": 2.3, "CCSD(T)": 2.1}, "spread_across_methods_in_powers_of_ten": 1.8, "in_ωB97M-V": {"set_by": "the saddle", "ΔH_kJ_per_mol": 6, "log10_of_the_prefactor_of_exp(−ΔH/RT)_per_s": 3.5}}}, "species": [{"species": "ZrI4", "name": "zirconium tetraiodide", "formula": "I4Zr", "spin": "singlet", "starts_relaxed": {"by the learned potential": 16, "by DFT, until clearly higher": 3}, "in_PBE0-D3(BJ)": {"bonds_to_the_centre": [{"ligand": "I", "count": 4, "distances_Å": {"Zr–I": 2.676}, "bond_order": 1.17, "relaxed_force_constant_N_per_m": 172, "ligand's_intrinsic_charge_e": -0.21}], "angles_degrees": {"I–Zr–I": [109, 110]}, "centre's_charge_e": {"intrinsic": 0.84, "Bader": 1.98}, "dipole_moment_D": 0.0, "highest_filled_level_eV": -7.91, "orbital_gap_eV": 4.91, "zero_point_energy_kJ_per_mol": 7.1, "entropy_at_298_K_J_per_mol_K": 421, "strongest_harmonic_infrared_bands_[cm⁻¹,km/mol]": [[262, 151]], "atoms_Å": "Zr 0.000 0.000 0.000; I 0.638 -2.595 0.143; I 0.110 0.806 -2.549; I 1.727 1.428 1.462; I -2.477 0.365 0.943"}}, {"species": "HF", "name": "hydrogen fluoride", "formula": "HF", "smiles": "F", "spin": "singlet"}, {"species": "ZrFI3", "name": "fluorotriiodozirconium", "formula": "FI3Zr", "spin": "singlet", "starts_relaxed": {"by the learned potential": 16, "by DFT, until clearly higher": 3}, "in_PBE0-D3(BJ)": {"bonds_to_the_centre": [{"ligand": "F", "count": 1, "distances_Å": {"Zr–F": 1.868}, "bond_order": 0.92, "relaxed_force_constant_N_per_m": 426, "ligand's_intrinsic_charge_e": -0.43}, {"ligand": "I", "count": 3, "distances_Å": {"Zr–I": 2.688}, "bond_order": 1.14, "relaxed_force_constant_N_per_m": 171, "ligand's_intrinsic_charge_e": -0.24}], "angles_degrees": {"F–Zr–I": [109], "I–Zr–I": [110]}, "centre's_charge_e": {"intrinsic": 1.17, "Bader": 2.21}, "dipole_moment_D": 0.35, "highest_filled_level_eV": -7.93, "orbital_gap_eV": 5.06, "zero_point_energy_kJ_per_mol": 10.8, "entropy_at_298_K_J_per_mol_K": 412, "strongest_harmonic_infrared_bands_[cm⁻¹,km/mol]": [[192, 3], [268, 130], [686, 130]], "atoms_Å": "Zr 0.000 0.000 0.000; F 1.358 -1.016 -0.783; I 0.811 2.553 0.221; I -0.554 -0.985 2.438; I -2.198 -0.117 -1.544"}}, {"species": "HI", "name": "hydrogen iodide", "formula": "HI", "smiles": "I", "spin": "singlet"}], "run_times": ["search over shapes, conformers and spins, with the learned potential OrbMol-v2, 4 runs (2 to 5 atoms): 10 to 19 s each on 4 vCPUs (AMD EPYC).", "PBE0-D3(BJ) relaxations and vibrations, in the DFT code, 2 runs (5 atoms): 653 to 776 s each on 8 vCPUs (AMD EPYC).", "single points in four functionals, with PBE0's charges and bond orders, in the DFT code, 3 runs (5 to 7 atoms): 120 to 173 s each on 8 vCPUs (AMD EPYC).", "PBE0-D3(BJ) relaxations and vibrations, in the DFT code, 2 runs (2 atoms): 4 to 9 s each on 4 vCPUs (AMD EPYC).", "single points in four functionals, with PBE0's charges and bond orders, in the DFT code, 2 runs (2 atoms): 8 to 9 s each on 4 vCPUs (AMD EPYC).", "PBE0 single points without and with spin–orbit coupling, in the DFT code, 4 runs (2 to 5 atoms): 3 to 24 s each on 4 vCPUs (AMD EPYC).", "CCSD(T) in a triple-zeta basis, and MP2 in a quadruple-zeta one, in the DFT code, 3 runs (5 to 7 atoms): 101 to 293 s each on 16 vCPUs (AMD EPYC).", "CCSD(T) in a triple-zeta basis, and MP2 in a quadruple-zeta one, in the DFT code, 2 runs (2 atoms): 3 s each on 4 vCPUs (AMD EPYC).", "search for the saddle point, with the learned potential OrbMol-v2 (7 atoms): 62 s on 4 vCPUs (AMD EPYC).", "PBE0-D3(BJ) saddle search and vibrations, in the DFT code (7 atoms): 1,681 s on 8 vCPUs (AMD EPYC).", "PBE0 single points without and with spin–orbit coupling, in the DFT code (7 atoms): 19 s on 8 vCPUs (AMD EPYC)."]}